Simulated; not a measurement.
{"material": "amorphous Ge₀.₇Ti₀.₃O₂ on 4H-SiC", "family": "amorphous insulators on GaN and silicon carbide", "design": {"channel": "4H-SiC", "host": "Ge", "guest": "Ti", "share": 0.3, "nitrogen": 0}, "what": "one cell of amorphous Ge₀.₇Ti₀.₃O₂", "formula": "Ti11Ge26O74", "method": "Quenched from the melt with the learned potential PET-MAD, which also gave the vibrations, and relaxed with its cell in r²SCAN (our DFT code). The gap with vibrations is from one snapshot, so its difference from the gap at rest is noisy. A gap is at Γ. It passes over one filled level for every 20 anions, and up to as many empty ones that are spread over fewer than ten atoms. The optical permittivity is from r²SCAN in VASP.", "check_against_measurements": {"summary": "Barriers for holes were compared with 18 photoemission values from three groups, mostly of simple oxides on GaN. A change of insulator within one group's values was 0.63 eV off, against 1.03 eV for predicting no change, but among the metal oxides alone it was hardly better than predicting no change. Barriers for electrons failed the same check (1.6 eV off, no better than no change), and oxynitrides, the interface's own dipole and the other properties are unchecked.", "properties": {"barrier for holes": {"bar": "missed, with an error in a change of 0.63 eV, where 0.5 was allowed and predicting no change gives 1.03", "least_change_taken_as_resolved": "0.65 eV"}}, "failed": {"barrier for electrons": "an error in a change of 1.63 eV, against a bar of 0.50 and 1.60 for predicting no change"}}, "known_limit": "Against 12 measured cases on GaN and SiC, ten of this method's conduction edges were within about 0.8 eV, as often high as low. MgO's was about 3 eV too low, and that of an oxide of Al and Ti 1.5 eV too high. So a change in the barrier for electrons between insulators was no better than predicting none.", "caveats": ["By our own rule, a cell is partly crystallised if its cations' strongest Bragg peak is over half a perfect crystal's. Glassy ones have 0.15 to 0.4 of it, and some lie between.", "The hybrid's gaps of these glasses can miss those of real films by about 2 eV either way. Silica's is 9.9 eV against a measured 8.9 (Afanas'ev and Stesmans, 2000), and MgO's barriers on GaN are 2.3 eV for holes and 0.1 for electrons, against a measured 1.2 and 2.8 (Supardan and colleagues, 2019)."], "quench_ps": 15.0, "partly_crystallised": false, "density_g_cm3": 3.37, "optical_permittivity_zz": 2.956, "gap_ev": {"r2scan": 4.143, "hse06": 5.368, "dielectric_dependent_pbe0": 6.979, "dielectric_dependent_pbe0_with_vibrations": 6.514}, "cations": {"Ge": {"anions_around": 4.077, "median_bond_angstrom": 1.754}, "Ti": {"anions_around": 4.545, "median_bond_angstrom": 1.836}}, "largest_force_left_ev_angstrom": 0.037, "structure_from_learned_potential": {"lattice_angstrom": [[12.094, 0.0, 0.0], [0.0, 12.094, 0.0], [0.0, 0.0, 12.094]], "sites_fractional": [["O", 0.0703, 0.9384, 0.6242], ["Ge", 0.6885, 0.8214, 0.2288], ["O", 0.1494, 0.1515, 0.5352], ["O", 0.3883, 0.7265, 0.4252], ["Ge", 0.6349, 0.1433, 0.9924], ["O", 0.4063, 0.262, 0.6959], ["Ge", 0.0004, 0.4463, 0.4098], ["O", 0.2772, 0.4024, 0.1445], ["O", 0.8611, 0.2259, 0.2892], ["Ge", 0.1502, 0.579, 0.5836], ["O", 0.1965, 0.721, 0.342], ["O", 0.4802, 0.4213, 0.8514], ["O", 0.5435, 0.0058, 0.7399], ["Ti", 0.663, 0.0624, 0.6723], ["O", 0.6112, 0.4107, 0.6871], ["O", 0.1118, 0.5525, 0.9667], ["O", 0.9633, 0.0649, 0.1446], ["Ti", 0.5846, 0.9066, 0.4639], ["Ge", 0.2438, 0.0327, 0.0905], ["O", 0.3852, 0.0539, 0.1087], ["O", 0.7536, 0.1548, 0.898], ["Ge", 0.8566, 0.0574, 0.8542], ["Ge", 0.007, 0.4628, 0.0115], ["O", 0.7953, 0.9034, 0.1712], ["Ti", 0.8769, 0.6455, 0.1652], ["O", 0.1814, 0.7546, 0.8498], ["O", 0.3403, 0.8837, 0.2355], ["O", 0.8704, 0.2643, 0.042], ["Ge", 0.1832, 0.0144, 0.5678], ["Ge", 0.1203, 0.1127, 0.8753], ["O", 0.7607, 0.311, 0.5014], ["O", 0.5635, 0.8742, 0.1779], ["O", 0.3713, 0.1038, 0.864], ["O", 0.9459, 0.4127, 0.8922], ["O", 0.2999, 0.0431, 0.6509], ["Ti", 0.7521, 0.3744, 0.6399], ["O", 0.1552, 0.7238, 0.5899], ["Ti", 0.1514, 0.3614, 0.2115], ["O", 0.3398, 0.5916, 0.8812], ["Ge", 0.0334, 0.8029, 0.5871], ["O", 0.1025, 0.466, 0.3083], ["Ge", 0.4673, 0.9955, 0.8617], ["Ge", 0.5381, 0.299, 0.7484], ["O", 0.6797, 0.8395, 0.3718], ["O", 0.0143, 0.0705, 0.3773], ["O", 0.4439, 0.3186, 0.2744], ["O", 0.7991, 0.0172, 0.7298], ["Ti", 0.3284, 0.858, 0.3774], ["Ge", 0.5781, 0.7293, 0.6635], ["O", 0.1705, 0.1312, 0.0096], ["O", 0.5769, 0.6087, 0.9206], ["O", 0.377, 0.5506, 0.2864], ["O", 0.5456, 0.1061, 0.2659], ["Ge", 0.3009, 0.6198, 0.3859], ["O", 0.9758, 0.654, 0.2774], ["O", 0.885, 0.9467, 0.9422], ["O", 0.7062, 0.7963, 0.9938], ["O", 0.9348, 0.7348, 0.6694], ["O", 0.7059, 0.6938, 0.6052], ["O", 0.4999, 0.4623, 0.0968], ["O", 0.8278, 0.507, 0.6389], ["O", 0.5657, 0.0185, 0.9667], ["O", 0.0422, 0.8695, 0.2406], ["Ge", 0.4708, 0.5662, 0.8293], ["O", 0.6657, 0.3312, 0.2837], ["O", 0.4858, 0.6208, 0.6959], ["Ge", 0.3161, 0.1578, 0.7404], ["Ge", 0.5612, 0.2436, 0.2347], ["Ge", 0.8209, 0.6443, 0.6799], ["O", 0.9779, 0.1372, 0.8549], ["O", 0.6315, 0.2061, 0.6749], ["O", 0.7201, 0.1089, 0.1081], ["O", 0.1858, 0.2058, 0.784], ["O", 0.7077, 0.4033, 0.9553], ["O", 0.5247, 0.8239, 0.573], ["Ge", 0.0544, 0.7602, 0.3319], ["Ti", 0.1944, 0.6063, 0.854], ["Ge", 0.4036, 0.437, 0.2017], ["Ti", 0.8282, 0.3219, 0.9043], ["O", 0.0615, 0.3584, 0.0948], ["O", 0.2184, 0.9006, 0.0345], ["O", 0.154, 0.2446, 0.3051], ["O", 0.3829, 0.8771, 0.8668], ["O", 0.9861, 0.8024, 0.4513], ["O", 0.7347, 0.6854, 0.204], ["O", 0.9209, 0.7456, 0.0622], ["O", 0.4601, 0.9474, 0.3865], ["O", 0.2257, 0.9366, 0.4546], ["O", 0.1553, 0.9796, 0.8287], ["Ge", 0.6762, 0.7099, 0.8851], ["Ge", 0.8317, 0.8563, 0.039], ["Ge", 0.0779, 0.1954, 0.4178], ["Ti", 0.5646, 0.3839, 0.9839], ["O", 0.2578, 0.5355, 0.4953], ["O", 0.1852, 0.046, 0.2205], ["O", 0.1635, 0.539, 0.7209], ["O", 0.9005, 0.5194, 0.0918], ["O", 0.5683, 0.2522, 0.083], ["O", 0.8178, 0.305, 0.7526], ["Ge", 0.0482, 0.0129, 0.2484], ["Ge", 0.7883, 0.3273, 0.3619], ["O", 0.5621, 0.2461, 0.8893], ["O", 0.7921, 0.6487, 0.8238], ["Ge", 0.2377, 0.8793, 0.8934], ["O", 0.6083, 0.7948, 0.7894], ["Ti", 0.8528, 0.1671, 0.1495], ["Ti", 0.4647, 0.9792, 0.2183], ["O", 0.8664, 0.4524, 0.3524], ["O", 0.0053, 0.3112, 0.4665], ["O", 0.6562, 0.0183, 0.5295], ["O", 0.0266, 0.5408, 0.5166]]}, "structure_after_r2scan": {"lattice_angstrom": [[12.031, -0.19, 0.146], [-0.19, 12.083, -0.105], [0.146, -0.105, 12.204]], "sites_fractional": [["O", 0.0664, 0.9431, 0.6245], ["Ge", 0.6842, 0.8217, 0.226], ["O", 0.1475, 0.1567, 0.533], ["O", 0.3862, 0.7335, 0.4213], ["Ge", 0.6347, 0.1426, 0.9928], ["O", 0.4134, 0.2591, 0.697], ["Ge", 0.0007, 0.4487, 0.412], ["O", 0.2778, 0.4045, 0.142], ["O", 0.8546, 0.2259, 0.2865], ["Ge", 0.1493, 0.5852, 0.5839], ["O", 0.1939, 0.724, 0.3406], ["O", 0.4823, 0.4151, 0.855], ["O", 0.5471, 0.9972, 0.7371], ["Ti", 0.6689, 0.0577, 0.6713], ["O", 0.6207, 0.4062, 0.6934], ["O", 0.1139, 0.5515, 0.972], ["O", 0.962, 0.0662, 0.1451], ["Ti", 0.5826, 0.9027, 0.4648], ["Ge", 0.2455, 0.0347, 0.0915], ["O", 0.388, 0.0563, 0.1097], ["O", 0.7556, 0.1527, 0.8977], ["Ge", 0.8581, 0.0555, 0.8542], ["Ge", 0.0072, 0.4606, 0.0166], ["O", 0.7929, 0.9054, 0.1685], ["Ti", 0.8748, 0.6481, 0.1625], ["O", 0.1797, 0.7503, 0.8529], ["O", 0.3359, 0.8913, 0.2376], ["O", 0.8661, 0.2655, 0.0424], ["Ge", 0.1793, 0.0208, 0.5653], ["Ge", 0.1235, 0.1089, 0.8792], ["O", 0.7594, 0.3044, 0.5027], ["O", 0.561, 0.8763, 0.1794], ["O", 0.3743, 0.0992, 0.859], ["O", 0.953, 0.4087, 0.895], ["O", 0.2987, 0.0462, 0.6439], ["Ti", 0.7596, 0.3688, 0.6422], ["O", 0.1564, 0.7305, 0.5899], ["Ti", 0.1502, 0.3643, 0.2123], ["O", 0.3373, 0.584, 0.8765], ["Ge", 0.0335, 0.8052, 0.5867], ["O", 0.1044, 0.4708, 0.3097], ["Ge", 0.4686, 0.9919, 0.8585], ["Ge", 0.5438, 0.2944, 0.7536], ["O", 0.6758, 0.8383, 0.3683], ["O", 0.0085, 0.075, 0.3766], ["O", 0.4408, 0.3247, 0.2712], ["O", 0.8034, 0.0156, 0.7295], ["Ti", 0.326, 0.8638, 0.3783], ["Ge", 0.5814, 0.7222, 0.6621], ["O", 0.1763, 0.1312, 0.0104], ["O", 0.573, 0.6072, 0.9199], ["O", 0.3758, 0.5564, 0.2832], ["O", 0.5403, 0.1136, 0.2697], ["Ge", 0.2972, 0.6251, 0.382], ["O", 0.9725, 0.6566, 0.2736], ["O", 0.8843, 0.9463, 0.9401], ["O", 0.7046, 0.7946, 0.9917], ["O", 0.9349, 0.7363, 0.6712], ["O", 0.7092, 0.6848, 0.6035], ["O", 0.5043, 0.4656, 0.0967], ["O", 0.8345, 0.5035, 0.6385], ["O", 0.5639, 0.0167, 0.9634], ["O", 0.0379, 0.8727, 0.2439], ["Ge", 0.4704, 0.5585, 0.8286], ["O", 0.6627, 0.3367, 0.2908], ["O", 0.4892, 0.6104, 0.6959], ["Ge", 0.3197, 0.1547, 0.7401], ["Ge", 0.5588, 0.25, 0.2351], ["Ge", 0.822, 0.6409, 0.6789], ["O", 0.982, 0.1356, 0.8592], ["O", 0.6364, 0.2002, 0.6811], ["O", 0.7163, 0.1052, 0.106], ["O", 0.1907, 0.202, 0.7876], ["O", 0.7123, 0.4064, 0.9525], ["O", 0.5287, 0.8137, 0.5726], ["Ge", 0.0522, 0.7629, 0.3311], ["Ti", 0.1922, 0.6026, 0.8534], ["Ge", 0.4038, 0.4415, 0.1997], ["Ti", 0.8301, 0.3202, 0.9036], ["O", 0.0573, 0.3589, 0.1003], ["O", 0.2173, 0.9015, 0.0359], ["O", 0.1521, 0.2493, 0.3053], ["O", 0.381, 0.8735, 0.8658], ["O", 0.9853, 0.8, 0.4535], ["O", 0.7307, 0.6869, 0.1991], ["O", 0.9195, 0.7479, 0.0596], ["O", 0.4614, 0.9488, 0.3882], ["O", 0.2196, 0.942, 0.4517], ["O", 0.1553, 0.9749, 0.8316], ["Ge", 0.6749, 0.7081, 0.8825], ["Ge", 0.8306, 0.8559, 0.0372], ["Ge", 0.0763, 0.1993, 0.4189], ["Ti", 0.5688, 0.3844, 0.9848], ["O", 0.2566, 0.5425, 0.4931], ["O", 0.1831, 0.0509, 0.2198], ["O", 0.1591, 0.5418, 0.7179], ["O", 0.8984, 0.5191, 0.0928], ["O", 0.573, 0.255, 0.085], ["O", 0.825, 0.3024, 0.7529], ["Ge", 0.0439, 0.0167, 0.2481], ["Ge", 0.7856, 0.3263, 0.3644], ["O", 0.5654, 0.2439, 0.8932], ["O", 0.7896, 0.6444, 0.8211], ["Ge", 0.2357, 0.8771, 0.8956], ["O", 0.6114, 0.7908, 0.7868], ["Ti", 0.8501, 0.1661, 0.1472], ["Ti", 0.4644, 0.9833, 0.2189], ["O", 0.867, 0.4517, 0.3573], ["O", 0.0044, 0.3147, 0.4685], ["O", 0.6607, 0.0133, 0.5292], ["O", 0.0258, 0.5471, 0.5162]]}, "run_times": ["r²SCAN and HSE06 on the channel's crystal in our DFT code (8 atoms): 8 s on 16 vCPUs (Intel Xeon).", "melt, quench and vibrations of the glass with PET-MAD, 6 runs (111 atoms): 2,378 to 5,101 s each on 4 vCPUs (AMD EPYC).", "r²SCAN relaxation of the glass in our DFT code, 6 runs (111 atoms): 291 to 815 s each on 16 vCPUs (Intel Xeon).", "levels of the glass in our DFT code, once with HSE06 and twice with dielectric-dependent PBE0, 6 runs (111 atoms): 622 to 1,038 s each on 16 vCPUs (Intel Xeon).", "melt and quench of the insulator on the channel with PET-MAD, 10 runs (282 atoms): 1,176 to 2,653 s each on 16 vCPUs (AMD EPYC).", "r²SCAN relaxation of the stack in our DFT code, 10 runs (378 atoms): 269 to 548 s each on 16 vCPUs (Intel Xeon)."]}